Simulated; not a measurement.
{"material": "amorphous Ti₀.₇Be₀.₃O₁.₇ on Si", "family": "amorphous insulators on silicon, germanium and other cubic channels", "design": {"channel": "Si", "host": "Ti", "guest": "Be", "share": 0.3, "nitrogen": 0}, "what": "one periodic stack of amorphous Ti₀.₇Be₀.₃O₁.₇ and Si(001), with two interfaces", "formula": "Be14Ti32O94Si88", "method": "A stack is periodic, with two abrupt interfaces on Si(001), and has no native oxide, interlayer, hydrogen or fixed charge. The insulator has just enough extra anions to take the electrons of the faces' cut bonds. The insulator was melted and quenched between the faces by the learned potential PET-MAD, with every mass set to 25 u, under restraints that keep the channel whole, its back bonds free of anions, the anions apart and the film unpolarised. Then r²SCAN relaxed it for up to about eight steps at one k-point, with the channel's inner planes held, and lined up the two sides by the potentials at their atoms. The insulator's edges are medians over 6 cells of the glass alone, which PET-MAD quenched and r²SCAN relaxed. They are from PBE0 with 1/ε∞ of exact exchange, in one snapshot of PET-MAD's zero-point and 300 K vibrations. The channel's edges are HSE06's at r²SCAN's lattice, with the valence edge raised as spin–orbit coupling raises r²SCAN's. The code is our DFT code, but for the channel's lattice and spin–orbit shift and the glass's ε∞, which are VASP's.", "check_against_measurements": {"summary": "This method failed its check, against internal photoemission from one group on 12 channels and photoemission from seven groups on silicon. Between channels, a change in the insulator's conduction edge over the channel's valence edge was 0.68 eV off (root mean square), where 0.5 was allowed and predicting no change gives 0.70. A change of insulator was 0.69 eV off for electrons, against 0.64, and 0.87 for holes, against 0.92. Without silica, both were about twice as far off as predicting no change. Against internal photoemission, the conduction edges of insulators other than silica lay 0.5 eV too low on silicon, on average, and 0.5 eV too high on germanium. Barriers for holes were 0.7 eV too high on average, and Al₂O₃'s and HfO₂'s on silicon 0.9 to 2.3 eV too high. Nine of the alloy channels weren't compared, SiGe among them. The channel's gap, which the barrier for electrons subtracts, is unchecked, as are the density, the permittivity and the bonds.", "properties": {}}, "caveats": ["The potential feels no long-range field, and it sets where the ions near the interface end up, and so the interface's dipole. Melting eight pairs again in r²SCAN moved their mean barriers by up to 0.7 eV, and the standard errors leave that out.", "A stack has a gap if r²SCAN gives it over 0.3 eV at its one k-point. The others are averaged in, and the mean is unsound if they are the majority.", "By our own rule, a cell is partly crystallised if its cations' strongest Bragg peak is over half a perfect crystal's. Glassy ones have 0.15 to 0.4 of it, and some lie between.", "The hybrid's gaps of these glasses can miss those of real films by about 2 eV either way. Silica's is 9.9 eV against a measured 8.9 (Afanas'ev and Stesmans, 2000)."], "against_photoemission": "This very pair wasn't compared. In the check's TiO₂ on Si, the barrier for holes is 1.13 eV above one group's measured value. This design may miss by another amount.", "this_stack": {"electron_barrier_ev": null, "hole_barrier_ev": null, "r2scan_gap_at_one_k_point_ev": 0.036}, "mean_of_all_stacks": {"electron_barrier_ev": null, "hole_barrier_ev": null, "percent_with_a_gap": 20.0}, "partly_crystallised": false, "strongest_bragg_peak_of_the_cations": 0.206, "mean_atom_of_the_channel_faces": {"bonds_to_insulator_anions": 2.0, "bonds_to_insulator_cations": 0.0, "bonds_along_the_face": 0.0, "share_with_under_four_bonds": 0.0}, "largest_force_left_ev_angstrom": 0.104, "quench_ps": 14.4, "structure_from_learned_potential": {"lattice_angstrom": [[10.88, 0.0, 0.0], [0.0, 10.88, 0.0], [0.0, 0.0, 30.771]], "sites_fractional": [["Si", 0.0248, 0.0077, 0.4431], ["Si", 0.2262, 0.2191, 0.4436], ["Si", 0.0228, 0.5269, 0.4401], ["Si", 0.2344, 0.7323, 0.4458], ["Si", 0.5208, 0.0126, 0.4398], ["Si", 0.733, 0.2154, 0.4433], ["Si", 0.5238, 0.5103, 0.4461], ["Si", 0.7385, 0.7109, 0.4445], ["Si", 0.1249, 0.3698, 0.4004], ["Si", 0.3727, 0.1203, 0.3979], ["Si", 0.1319, 0.8712, 0.3978], ["Si", 0.3788, 0.6205, 0.4021], ["Si", 0.63, 0.3701, 0.4006], ["Si", 0.8801, 0.1164, 0.3992], ["Si", 0.6328, 0.865, 0.4008], ["Si", 0.8776, 0.6222, 0.3948], ["Si", 0.9973, 0.2502, 0.3548], ["Si", 0.2513, 0.9974, 0.353], ["Si", 0.0008, 0.7531, 0.3532], ["Si", 0.2514, 0.4979, 0.3559], ["Si", 0.4993, 0.2505, 0.3551], ["Si", 0.7513, 0.9952, 0.3548], ["Si", 0.499, 0.7482, 0.3557], ["Si", 0.7495, 0.4948, 0.3536], ["Si", 0.125, 0.125, 0.3094], ["Si", 0.375, 0.375, 0.3094], ["Si", 0.125, 0.625, 0.3094], ["Si", 0.375, 0.875, 0.3094], ["Si", 0.625, 0.125, 0.3094], ["Si", 0.875, 0.375, 0.3094], ["Si", 0.625, 0.625, 0.3094], ["Si", 0.875, 0.875, 0.3094], ["Si", 0.0, 0.0, 0.2652], ["Si", 0.25, 0.25, 0.2652], ["Si", 0.0, 0.5, 0.2652], ["Si", 0.25, 0.75, 0.2652], ["Si", 0.5, 0.0, 0.2652], ["Si", 0.75, 0.25, 0.2652], ["Si", 0.5, 0.5, 0.2652], ["Si", 0.75, 0.75, 0.2652], ["Si", 0.125, 0.375, 0.221], ["Si", 0.375, 0.125, 0.221], ["Si", 0.125, 0.875, 0.221], ["Si", 0.375, 0.625, 0.221], ["Si", 0.625, 0.375, 0.221], ["Si", 0.875, 0.125, 0.221], ["Si", 0.625, 0.875, 0.221], ["Si", 0.875, 0.625, 0.221], ["Si", 0.0, 0.25, 0.1768], ["Si", 0.25, 0.0, 0.1768], ["Si", 0.0, 0.75, 0.1768], ["Si", 0.25, 0.5, 0.1768], ["Si", 0.5, 0.25, 0.1768], ["Si", 0.75, 0.0, 0.1768], ["Si", 0.5, 0.75, 0.1768], ["Si", 0.75, 0.5, 0.1768], ["Si", 0.125, 0.125, 0.1326], ["Si", 0.375, 0.375, 0.1326], ["Si", 0.125, 0.625, 0.1326], ["Si", 0.375, 0.875, 0.1326], ["Si", 0.625, 0.125, 0.1326], ["Si", 0.875, 0.375, 0.1326], ["Si", 0.625, 0.625, 0.1326], ["Si", 0.875, 0.875, 0.1326], ["Si", 0.997, 0.0016, 0.0857], ["Si", 0.2479, 0.2507, 0.0876], ["Si", 0.0035, 0.4944, 0.0889], ["Si", 0.2435, 0.7561, 0.0878], ["Si", 0.5039, 0.9953, 0.0911], ["Si", 0.7471, 0.2515, 0.0883], ["Si", 0.4979, 0.5009, 0.0876], ["Si", 0.7491, 0.7506, 0.0879], ["Si", 0.1213, 0.3695, 0.041], ["Si", 0.378, 0.1173, 0.0495], ["Si", 0.1189, 0.8766, 0.0392], ["Si", 0.3685, 0.6274, 0.0458], ["Si", 0.6182, 0.3714, 0.043], ["Si", 0.8675, 0.1279, 0.0425], ["Si", 0.62, 0.8731, 0.0441], ["Si", 0.8752, 0.6195, 0.0471], ["Si", 0.9688, 0.2708, 0.9956], ["Si", 0.2763, 0.9865, 0.0013], ["Si", 0.014, 0.7152, 0.9997], ["Si", 0.2308, 0.5194, 0.0009], ["Si", 0.5099, 0.2194, 0.002], ["Si", 0.7201, 0.0188, 0.0006], ["Si", 0.4707, 0.7701, 0.0009], ["Si", 0.7659, 0.4811, 0.003], ["O", 0.0955, 0.6372, 0.6252], ["Ti", 0.4506, 0.1524, 0.5839], ["Ti", 0.0806, 0.4413, 0.6158], ["Ti", 0.4835, 0.9034, 0.8453], ["O", 0.9951, 0.7252, 0.5391], ["O", 0.3332, 0.6177, 0.7542], ["O", 0.063, 0.5906, 0.708], ["O", 0.3326, 0.3471, 0.7327], ["Ti", 0.5992, 0.6046, 0.9208], ["Ti", 0.894, 0.5738, 0.5317], ["O", 0.8186, 0.7311, 0.4894], ["O", 0.927, 0.8225, 0.6237], ["O", 0.4155, 0.8632, 0.7165], ["O", 0.3178, 0.9622, 0.866], ["O", 0.2517, 0.0749, 0.9609], ["Be", 0.7921, 0.7766, 0.646], ["O", 0.5722, 0.9842, 0.8866], ["O", 0.6288, 0.6148, 0.4583], ["O", 0.3008, 0.4722, 0.9588], ["O", 0.4626, 0.2656, 0.8033], ["O", 0.06, 0.2751, 0.6145], ["O", 0.4232, 0.2662, 0.9605], ["O", 0.9396, 0.4928, 0.483], ["O", 0.7626, 0.1778, 0.6603], ["Ti", 0.2219, 0.4938, 0.7231], ["O", 0.4094, 0.3009, 0.5563], ["Ti", 0.2107, 0.1065, 0.8576], ["O", 0.2803, 0.2112, 0.8921], ["O", 0.5191, 0.7108, 0.9551], ["Be", 0.081, 0.6798, 0.8349], ["O", 0.3547, 0.0331, 0.5599], ["O", 0.9815, 0.6532, 0.8684], ["Be", 0.408, 0.4041, 0.9415], ["O", 0.5426, 0.192, 0.7015], ["Ti", 0.0325, 0.8781, 0.7751], ["O", 0.7368, 0.5438, 0.5523], ["Be", 0.9179, 0.5306, 0.6987], ["O", 0.5019, 0.4674, 0.9093], ["O", 0.3433, 0.8321, 0.8018], ["O", 0.7801, 0.9474, 0.9604], ["O", 0.5838, 0.6615, 0.7161], ["O", 0.6998, 0.6176, 0.7961], ["O", 0.1254, 0.6203, 0.9878], ["O", 0.6013, 0.1457, 0.5591], ["O", 0.0147, 0.0623, 0.6575], ["O", 0.0286, 0.2287, 0.7287], ["Ti", 0.6616, 0.1218, 0.874], ["Ti", 0.7964, 0.3347, 0.6394], ["O", 0.9849, 0.488, 0.5702], ["O", 0.0077, 0.8678, 0.7125], ["O", 0.706, 0.5438, 0.9597], ["Ti", 0.881, 0.7362, 0.8998], ["O", 0.667, 0.029, 0.7369], ["O", 0.0398, 0.7253, 0.7893], ["O", 0.4029, 0.2711, 0.6334], ["O", 0.3755, 0.1272, 0.7468], ["Be", 0.3778, 0.3838, 0.5966], ["O", 0.6811, 0.713, 0.6175], ["Be", 0.3169, 0.1801, 0.9389], ["O", 0.2661, 0.7391, 0.5756], ["O", 0.2049, 0.2069, 0.8048], ["O", 0.716, 0.6824, 0.8841], ["O", 0.3911, 0.49, 0.8318], ["Ti", 0.5699, 0.1676, 0.767], ["Ti", 0.5578, 0.8518, 0.6207], ["O", 0.2903, 0.2788, 0.4844], ["Ti", 0.3785, 0.2301, 0.692], ["Ti", 0.746, 0.9488, 0.7853], ["Be", 0.9314, 0.8105, 0.5021], ["Be", 0.3916, 0.3447, 0.5079], ["Be", 0.3347, 0.2454, 0.7776], ["O", 0.97, 0.93, 0.4829], ["O", 0.314, 0.5841, 0.6755], ["O", 0.6628, 0.4183, 0.837], ["Be", 0.6501, 0.7079, 0.835], ["O", 0.2829, 0.7975, 0.4904], ["O", 0.7996, 0.8162, 0.7532], ["O", 0.4629, 0.5286, 0.5963], ["O", 0.0057, 0.219, 0.949], ["O", 0.1858, 0.9583, 0.7479], ["Be", 0.2384, 0.8538, 0.8407], ["O", 0.5572, 0.2403, 0.8851], ["O", 0.2489, 0.4636, 0.599], ["O", 0.7082, 0.9035, 0.6567], ["O", 0.5127, 0.8371, 0.5644], ["O", 0.905, 0.9013, 0.8863], ["O", 0.9101, 0.9781, 0.8034], ["Be", 0.8335, 0.9867, 0.9183], ["Ti", 0.3229, 0.6176, 0.615], ["Ti", 0.3589, 0.6444, 0.8184], ["O", 0.6892, 0.1116, 0.8151], ["O", 0.5221, 0.026, 0.6337], ["O", 0.4873, 0.0092, 0.7987], ["Ti", 0.1361, 0.968, 0.6881], ["O", 0.1241, 0.1141, 0.4584], ["O", 0.7864, 0.2393, 0.4921], ["Ti", 0.0603, 0.2943, 0.781], ["O", 0.8289, 0.5101, 0.7389], ["O", 0.8175, 0.1219, 0.9015], ["O", 0.115, 0.924, 0.83], ["O", 0.6801, 0.3004, 0.7608], ["Ti", 0.0927, 0.2316, 0.672], ["O", 0.868, 0.3813, 0.9873], ["O", 0.0881, 0.9393, 0.5769], ["O", 0.856, 0.6753, 0.6812], ["O", 0.2197, 0.6979, 0.8475], ["O", 0.0425, 0.1077, 0.872], ["O", 0.133, 0.4388, 0.7702], ["O", 0.4431, 0.7459, 0.6435], ["Ti", 0.102, 0.7713, 0.5842], ["O", 0.126, 0.629, 0.4567], ["Ti", 0.7598, 0.1794, 0.5471], ["O", 0.6209, 0.118, 0.453], ["Ti", 0.6523, 0.0618, 0.676], ["O", 0.371, 0.8753, 0.9872], ["Ti", 0.6351, 0.5604, 0.598], ["O", 0.9115, 0.3377, 0.8047], ["O", 0.1679, 0.8392, 0.6554], ["O", 0.1645, 0.3869, 0.6765], ["Ti", 0.3849, 0.8899, 0.5292], ["Ti", 0.4266, 0.6958, 0.7059], ["O", 0.6159, 0.1223, 0.9846], ["O", 0.6586, 0.8519, 0.8216], ["O", 0.8466, 0.0478, 0.5686], ["O", 0.4975, 0.7145, 0.8492], ["Be", 0.9879, 0.9796, 0.8506], ["Ti", 0.5125, 0.374, 0.8504], ["O", 0.4705, 0.9555, 0.4854], ["Ti", 0.0254, 0.7248, 0.6756], ["Ti", 0.7677, 0.4149, 0.7881], ["Be", 0.9573, 0.1677, 0.9072], ["O", 0.9273, 0.4273, 0.661], ["O", 0.8063, 0.3009, 0.5829], ["O", 0.2302, 0.1299, 0.6789], ["O", 0.4708, 0.4465, 0.4887], ["Ti", 0.3585, 0.9542, 0.7596], ["O", 0.6749, 0.4477, 0.6389], ["Ti", 0.7398, 0.6636, 0.7419], ["Ti", 0.9555, 0.9847, 0.6066], ["O", 0.9368, 0.7345, 0.9553]]}, "structure_after_r2scan": {"lattice_angstrom": [[10.88, 0.0, 0.0], [0.0, 10.88, 0.0], [0.0, 0.0, 30.771]], "sites_fractional": [["Si", 0.0245, 0.0163, 0.4419], ["Si", 0.2278, 0.2246, 0.4423], ["Si", 0.0235, 0.5342, 0.4402], ["Si", 0.2341, 0.74, 0.4456], ["Si", 0.5206, 0.0192, 0.4388], ["Si", 0.7313, 0.2216, 0.4416], ["Si", 0.5239, 0.5174, 0.4449], ["Si", 0.7384, 0.7167, 0.4429], ["Si", 0.1244, 0.3751, 0.4005], ["Si", 0.3725, 0.124, 0.397], ["Si", 0.1304, 0.876, 0.3976], ["Si", 0.3779, 0.6266, 0.402], ["Si", 0.6287, 0.3751, 0.3999], ["Si", 0.8792, 0.1223, 0.3984], ["Si", 0.632, 0.8699, 0.4005], ["Si", 0.8779, 0.6259, 0.3943], ["Si", 0.9991, 0.2532, 0.3545], ["Si", 0.2521, 0.9989, 0.3527], ["Si", 0.0024, 0.755, 0.3529], ["Si", 0.2522, 0.5009, 0.3559], ["Si", 0.5005, 0.2521, 0.3546], ["Si", 0.7522, 0.9978, 0.3545], ["Si", 0.5, 0.7503, 0.3554], ["Si", 0.7507, 0.4967, 0.3533], ["Si", 0.125, 0.125, 0.3094], ["Si", 0.375, 0.375, 0.3094], ["Si", 0.125, 0.625, 0.3094], ["Si", 0.375, 0.875, 0.3094], ["Si", 0.625, 0.125, 0.3094], ["Si", 0.875, 0.375, 0.3094], ["Si", 0.625, 0.625, 0.3094], ["Si", 0.875, 0.875, 0.3094], ["Si", 0.0, 0.0, 0.2652], ["Si", 0.25, 0.25, 0.2652], ["Si", 0.0, 0.5, 0.2652], ["Si", 0.25, 0.75, 0.2652], ["Si", 0.5, 0.0, 0.2652], ["Si", 0.75, 0.25, 0.2652], ["Si", 0.5, 0.5, 0.2652], ["Si", 0.75, 0.75, 0.2652], ["Si", 0.125, 0.375, 0.221], ["Si", 0.375, 0.125, 0.221], ["Si", 0.125, 0.875, 0.221], ["Si", 0.375, 0.625, 0.221], ["Si", 0.625, 0.375, 0.221], ["Si", 0.875, 0.125, 0.221], ["Si", 0.625, 0.875, 0.221], ["Si", 0.875, 0.625, 0.221], ["Si", 0.0, 0.25, 0.1768], ["Si", 0.25, 0.0, 0.1768], ["Si", 0.0, 0.75, 0.1768], ["Si", 0.25, 0.5, 0.1768], ["Si", 0.5, 0.25, 0.1768], ["Si", 0.75, 0.0, 0.1768], ["Si", 0.5, 0.75, 0.1768], ["Si", 0.75, 0.5, 0.1768], ["Si", 0.125, 0.125, 0.1326], ["Si", 0.375, 0.375, 0.1326], ["Si", 0.125, 0.625, 0.1326], ["Si", 0.375, 0.875, 0.1326], ["Si", 0.625, 0.125, 0.1326], ["Si", 0.875, 0.375, 0.1326], ["Si", 0.625, 0.625, 0.1326], ["Si", 0.875, 0.875, 0.1326], ["Si", 0.998, 0.001, 0.0856], ["Si", 0.2484, 0.2509, 0.0877], ["Si", 0.0033, 0.4953, 0.0887], ["Si", 0.2442, 0.7565, 0.0876], ["Si", 0.5037, 0.9959, 0.0907], ["Si", 0.7477, 0.2511, 0.0881], ["Si", 0.4977, 0.5017, 0.0876], ["Si", 0.7496, 0.7506, 0.0879], ["Si", 0.1231, 0.3712, 0.041], ["Si", 0.3779, 0.1188, 0.0487], ["Si", 0.1214, 0.8787, 0.0381], ["Si", 0.3692, 0.6281, 0.0452], ["Si", 0.6186, 0.3733, 0.0427], ["Si", 0.869, 0.1272, 0.0421], ["Si", 0.6224, 0.8741, 0.0436], ["Si", 0.8767, 0.622, 0.0463], ["Si", 0.972, 0.2708, 0.9968], ["Si", 0.2802, 0.9874, 0.9997], ["Si", 0.0168, 0.7173, 0.9993], ["Si", 0.2308, 0.5216, 0.0006], ["Si", 0.5122, 0.2207, 0.002], ["Si", 0.7209, 0.0208, 0.9999], ["Si", 0.4726, 0.7719, 0.0015], ["Si", 0.7706, 0.4795, 0.0036], ["O", 0.1016, 0.6626, 0.6239], ["Ti", 0.446, 0.1732, 0.5834], ["Ti", 0.0789, 0.4635, 0.615], ["Ti", 0.4901, 0.9219, 0.8419], ["O", 0.993, 0.7447, 0.5385], ["O", 0.338, 0.6402, 0.7529], ["O", 0.0612, 0.6161, 0.7061], ["O", 0.3317, 0.3688, 0.7323], ["Ti", 0.6097, 0.6087, 0.9219], ["Ti", 0.8914, 0.5932, 0.53], ["O", 0.8189, 0.741, 0.4879], ["O", 0.9253, 0.8458, 0.6227], ["O", 0.4213, 0.8843, 0.7141], ["O", 0.3256, 0.9863, 0.8613], ["O", 0.2585, 0.0738, 0.958], ["Be", 0.7906, 0.8019, 0.6449], ["O", 0.5739, 0.0046, 0.8835], ["O", 0.6302, 0.6206, 0.4573], ["O", 0.302, 0.4744, 0.9585], ["O", 0.4666, 0.2856, 0.8026], ["O", 0.0539, 0.2981, 0.6149], ["O", 0.428, 0.2696, 0.9597], ["O", 0.9387, 0.504, 0.4836], ["O", 0.7616, 0.205, 0.6568], ["Ti", 0.2203, 0.5159, 0.7214], ["O", 0.4027, 0.3195, 0.5557], ["Ti", 0.2132, 0.1271, 0.856], ["O", 0.2822, 0.2262, 0.8924], ["O", 0.5278, 0.7126, 0.9559], ["Be", 0.0863, 0.7025, 0.8339], ["O", 0.354, 0.0507, 0.5595], ["O", 0.984, 0.6732, 0.8661], ["Be", 0.4115, 0.4089, 0.9421], ["O", 0.5445, 0.2173, 0.7011], ["Ti", 0.0418, 0.8998, 0.7742], ["O", 0.7345, 0.5673, 0.5522], ["Be", 0.9182, 0.5566, 0.6966], ["O", 0.5026, 0.478, 0.9095], ["O", 0.3451, 0.8539, 0.7986], ["O", 0.7788, 0.9542, 0.9579], ["O", 0.5836, 0.6756, 0.7135], ["O", 0.7078, 0.639, 0.7944], ["O", 0.1251, 0.6208, 0.9856], ["O", 0.5991, 0.169, 0.5595], ["O", 0.0121, 0.0855, 0.6573], ["O", 0.0302, 0.2543, 0.7299], ["Ti", 0.6681, 0.1396, 0.8729], ["Ti", 0.7981, 0.3609, 0.6362], ["O", 0.9838, 0.5142, 0.5706], ["O", 0.0084, 0.89, 0.7121], ["O", 0.7164, 0.5432, 0.9588], ["Ti", 0.8844, 0.7525, 0.8992], ["O", 0.6786, 0.061, 0.7347], ["O", 0.048, 0.7464, 0.7875], ["O", 0.4015, 0.2925, 0.6328], ["O", 0.3771, 0.1491, 0.7464], ["Be", 0.3772, 0.4059, 0.5957], ["O", 0.6809, 0.7372, 0.617], ["Be", 0.3205, 0.185, 0.9389], ["O", 0.2671, 0.7646, 0.5746], ["O", 0.208, 0.2327, 0.8044], ["O", 0.7181, 0.6957, 0.8837], ["O", 0.3937, 0.511, 0.8307], ["Ti", 0.5786, 0.1952, 0.7656], ["Ti", 0.5564, 0.8757, 0.6199], ["O", 0.2935, 0.2836, 0.483], ["Ti", 0.3775, 0.2523, 0.6916], ["Ti", 0.7488, 0.9708, 0.7839], ["Be", 0.9279, 0.8254, 0.5013], ["Be", 0.3895, 0.3561, 0.5065], ["Be", 0.3377, 0.2668, 0.7769], ["O", 0.9668, 0.9442, 0.4825], ["O", 0.3119, 0.6076, 0.6744], ["O", 0.6624, 0.4475, 0.837], ["Be", 0.6583, 0.7266, 0.8347], ["O", 0.2819, 0.8085, 0.4899], ["O", 0.7859, 0.8407, 0.748], ["O", 0.4599, 0.5479, 0.5955], ["O", 0.0126, 0.2201, 0.95], ["O", 0.1896, 0.9808, 0.7464], ["Be", 0.2451, 0.8756, 0.8384], ["O", 0.5673, 0.2604, 0.8836], ["O", 0.2477, 0.4848, 0.5979], ["O", 0.7092, 0.9301, 0.6546], ["O", 0.5136, 0.8564, 0.5641], ["O", 0.9115, 0.9176, 0.8851], ["O", 0.9138, 0.9929, 0.8014], ["Be", 0.8368, 0.9993, 0.9175], ["Ti", 0.3187, 0.6396, 0.6139], ["Ti", 0.3622, 0.6643, 0.816], ["O", 0.6949, 0.1342, 0.8136], ["O", 0.5193, 0.0481, 0.6338], ["O", 0.5023, 0.0208, 0.7935], ["Ti", 0.1354, 0.9928, 0.6872], ["O", 0.1251, 0.1209, 0.4572], ["O", 0.7843, 0.2505, 0.4906], ["Ti", 0.0622, 0.3221, 0.7819], ["O", 0.8308, 0.5326, 0.7368], ["O", 0.8224, 0.1352, 0.9008], ["O", 0.1199, 0.9445, 0.8294], ["O", 0.6827, 0.3299, 0.761], ["Ti", 0.0904, 0.2546, 0.6723], ["O", 0.8707, 0.3798, 0.9866], ["O", 0.0851, 0.9628, 0.5761], ["O", 0.8553, 0.6993, 0.6796], ["O", 0.2251, 0.7222, 0.846], ["O", 0.0439, 0.1276, 0.8695], ["O", 0.1334, 0.4657, 0.7702], ["O", 0.4423, 0.7657, 0.6417], ["Ti", 0.1013, 0.7949, 0.5824], ["O", 0.1262, 0.6362, 0.457], ["Ti", 0.7572, 0.2009, 0.5463], ["O", 0.6208, 0.1239, 0.4524], ["Ti", 0.6533, 0.0885, 0.6745], ["O", 0.3742, 0.8756, 0.9854], ["Ti", 0.6314, 0.5862, 0.5971], ["O", 0.913, 0.3694, 0.805], ["O", 0.1666, 0.8648, 0.6539], ["O", 0.1642, 0.4104, 0.6757], ["Ti", 0.3819, 0.905, 0.5289], ["Ti", 0.4271, 0.7163, 0.7043], ["O", 0.6169, 0.1241, 0.9836], ["O", 0.6739, 0.8718, 0.8226], ["O", 0.8441, 0.07, 0.5683], ["O", 0.503, 0.7376, 0.8432], ["Be", 0.9914, 0.9972, 0.8498], ["Ti", 0.5156, 0.3951, 0.8505], ["O", 0.4679, 0.9669, 0.485], ["Ti", 0.0253, 0.7507, 0.6738], ["Ti", 0.7705, 0.4466, 0.788], ["Be", 0.9623, 0.1798, 0.9073], ["O", 0.9265, 0.4553, 0.6589], ["O", 0.8063, 0.328, 0.5794], ["O", 0.23, 0.1521, 0.6784], ["O", 0.4702, 0.4571, 0.4881], ["Ti", 0.3647, 0.9758, 0.7574], ["O", 0.6751, 0.4722, 0.637], ["Ti", 0.7392, 0.6842, 0.7385], ["Ti", 0.9531, 0.0083, 0.6063], ["O", 0.9406, 0.7437, 0.9543]]}, "definitions": "The barrier for holes is the channel's valence edge less the insulator's, and that for electrons is the insulator's conduction edge less the channel's. By our own rule, the glass's valence edge passes over one filled level for every 20 anions, which in oxides usually puts it 0.2 to 0.7 eV under the highest, and with nitrogen can put it further. Its conduction edge passes over up to as many empty levels that are spread over fewer than ten atoms.", "notes_on_the_results": {"why_null": "Most of this design's stacks have no gap, so charge can cross their interfaces and pin the line-up. The mean barriers are left null, as are those of each stack with no gap."}, "run_times": ["r²SCAN and HSE06 on the channel's crystal in our DFT code (8 atoms): 26 s on 16 vCPUs (Intel Xeon).", "melt, quench and vibrations of the glass with PET-MAD, 6 runs (108 atoms): 2,177 to 2,855 s each on 4 vCPUs (AMD EPYC).", "r²SCAN relaxation of the glass in our DFT code, 6 runs (108 atoms): 207 to 494 s each on 16 vCPUs (Intel Xeon).", "levels of the glass in our DFT code, once with HSE06 and twice with dielectric-dependent PBE0, 6 runs (108 atoms): 280 to 681 s each on 16 vCPUs (AMD EPYC, Intel Xeon).", "melt and quench of the insulator on the channel with PET-MAD, 10 runs (228 atoms): 713 to 1,749 s each on 16 vCPUs (AMD EPYC, Intel Xeon).", "r²SCAN relaxation of the stack in our DFT code, 10 runs (228 atoms): 120 to 302 s each on 16 vCPUs (AMD EPYC, Intel Xeon)."]}